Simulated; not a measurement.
{"formula": "BaRh2Ge4S6", "space_group": "Pbca", "property": "lattice thermal conductivity", "of": {"temperature_K": 300}, "method": {"name": "the phonons' Boltzmann equation with three-phonon, four-phonon and isotope scattering, and wave-like tunnelling between branches, on forces from r²SCAN", "program": "The DFT code, phono3py 4.13 and FourPhonon 1.3, with our own scripts for the force constants", "known_error": "In our test of r²SCAN near 300 K on 44 crystals that are bonded in three dimensions, it lay typically 13% above single crystals' measured values and 50% above polycrystals', and one in ten was off by a factor of 2."}, "notes": ["The conductivity is a mean over directions, for the perfect lattice as it is at 0 K, whether or not that survives to this temperature.", "The force constants were fitted to the forces in 36 randomly displaced supercells, with Born charges found by perturbation theory with r²SCAN.", "The strongest bonds set the cubic forces' share, which says little of a loosely held atom.", "The carriers' medians are weighted by the heat that each mode carries, and that of the free path needn't be the product of the other two. These medians follow whichever modes still carry the heat, so more scattering can raise them.", "Branches are counted from the lowest at each wavevector.", "The phonons' mesh has 75 wavevectors, and a listed mode's share of the heat is that of all its equivalent wavevectors together. The modes nearest Γ also stand for the longer waves that the mesh misses, so their shares, and those of the lowest frequencies, depend on the mesh.", "Tunnelling between branches is in the conductivity, and is left out of the shares of the heat and of the medians.", "An element's sites are numbered in the order in which the structure lists them.", "Wavevectors q are in the reciprocal axes of the conventional cell.", "The remaining notes are on the crystal's structure and ground state.", "The gap in r²SCAN is typically 20 to 30% too narrow, by our tests."], "structure": {"cell": {"a": 5.93, "b": 29.333, "c": 5.989}, "sites": [["Ba", "4a", 0, 0, 0], ["Rh", "8c", 0.0126, 0.2005, 0.4953], ["Ge", "8c", 0.0815, 0.6234, 0.9187], ["Ge", "8c", 0.1101, 0.6841, 0.3799], ["S", "8c", 0.0041, 0.5516, 0.0044], ["S", "8c", 0.0119, 0.1135, 0.9625], ["S", "8c", 0.1258, 0.2233, 0.8813]], "relaxed_in": "r²SCAN", "starting_structure": "a measured one from the Crystallography Open Database"}, "values": {"conductivity_W_per_m_K": 3.6, "conductivity_by_axis_W_per_m_K": {"a": 4.5, "b": 2.4, "c": 3.9}, "isotopically_pure_conductivity_W_per_m_K": 3.7, "conductivity_in_100_nm_grains_W_per_m_K": 2.2, "conductivity_by_axis_within_one_100_nm_grain_W_per_m_K": {"a": 2.8, "b": 1.4, "c": 2.3}, "frequency_below_which_heat_is_carried_in_100_nm_grains_cm-1": {"50%": 62, "90%": 121}, "percent_of_heat_by_the_lowest_three_branches_in_100_nm_grains": 32, "lattice_thermal_diffusivity_mm2_per_s": 1.9, "isochoric_heat_capacity_MJ_per_m3_K": 1.87, "heat_carriers": {"median_free_path_nm": 49, "median_speed_km_per_s": 2.6, "median_lifetime_ps": 20, "percent_of_heat_capacity_that_carries_half_the_heat": 0.53}, "frequency_below_which_heat_is_carried_cm-1": {"50%": 43, "90%": 99}, "percent_of_heat_by_frequency_cm-1": {"0 to 40": 45, "40 to 60": 20, "60 to 80": 14, "80 to 100": 11, "100 to 120": 3, "120 to 140": 2, "over 140": 4}, "percent_of_heat_by_branch": {"1": 23, "2": 22, "3": 5, "4": 4, "5": 5, "6": 2, "7 to 156": 38}, "modes_that_carry_the_most_heat": [{"branch": 1, "at": "q = (0, 1/3, 1/5)", "equivalent_wavevectors": 4, "frequency_cm-1": 32, "speed_km_per_s": 2.6, "lifetime_ps": 69, "percent_of_heat": 6.9}, {"branch": 1, "at": "q = (1/5, 1/3, 0)", "equivalent_wavevectors": 4, "frequency_cm-1": 33, "speed_km_per_s": 2.6, "lifetime_ps": 63, "percent_of_heat": 6.3}, {"branch": 2, "at": "q = (0, 0, 1/5)", "equivalent_wavevectors": 2, "frequency_cm-1": 30, "speed_km_per_s": 2.6, "lifetime_ps": 110, "percent_of_heat": 6.0}, {"branch": 2, "at": "q = (1/5, 0, 0)", "equivalent_wavevectors": 2, "frequency_cm-1": 31, "speed_km_per_s": 2.6, "lifetime_ps": 98, "percent_of_heat": 5.6}, {"branch": 2, "at": "q = (1/5, 1/3, 0)", "equivalent_wavevectors": 4, "frequency_cm-1": 36, "speed_km_per_s": 3.2, "lifetime_ps": 28, "percent_of_heat": 4.0}, {"branch": 5, "at": "q = (0, 1/3, 0)", "equivalent_wavevectors": 2, "frequency_cm-1": 23, "speed_km_per_s": 5.3, "lifetime_ps": 85, "percent_of_heat": 3.3}, {"branch": 7, "at": "q = (0, 1/3, 0)", "equivalent_wavevectors": 2, "frequency_cm-1": 43, "speed_km_per_s": 4.9, "lifetime_ps": 36, "percent_of_heat": 2.9}, {"branch": 2, "at": "q = (0, 1/3, 1/5)", "equivalent_wavevectors": 4, "frequency_cm-1": 34, "speed_km_per_s": 2.8, "lifetime_ps": 24, "percent_of_heat": 2.7}], "heat_capacity_weighted_anharmonic_linewidth_percent_of_frequency": 0.95, "cubic_forces_at_classical_thermal_displacements_percent_of_harmonic": 14, "four_phonon_percent_of_heat_carrying_phonons_scattering": 5, "tunnelling_percent_of_conductivity": 4}, "ground_state": {"method": "r²SCAN", "program": "dft", "energy_above_hull_meV_per_atom": 13, "magnetic_order": "none"}, "notes_on_the_results": {"notes": ["The conductivity would be 5% higher without four-phonon scattering, and unchanged in the relaxation-time approximation.", "Our own correction for the longest sound waves, which phono3py's mesh samples poorly, gives 13% of the conductivity.", "The grains' walls are taken to scatter every phonon. The conductivity in grains includes 0.16 W/(m K) of tunnelling, which was calculated again with the walls' scattering added to the modes' widths. The values by axis within one grain include tunnelling.", "Tunnelling isn't calculated again for the mean values without four-phonon scattering and with one isotope of each element, but is held at 0.16 W/(m K).", "By the fitted force constants, the lowest optical mode at Γ is 23 cm⁻¹, moving the atoms mostly along c, with 44% of its kinetic energy on Ge (24% on Ge2 and 20% on Ge1), 34% on Rh and 23% on S (11% on S3); and the lowest mode of the waves that double the cell, at q = (0, 1/2, 0), is 14 cm⁻¹, moving the atoms mostly along c, with 37% of its kinetic energy on Ge (19% on Ge2 and 18% on Ge1), 27% on Rh, 23% on S and 14% on Ba. Under 40 cm⁻¹ the fit can be off by tens of cm⁻¹, and can hide a weak instability. A mode can be low because its atoms are heavy, so these shares needn't show which atom is held most loosely.", "A separate calculation of its harmonic spectrum, by frozen waves, found no imaginary mode at its own wavevectors."]}, "run_times": {"this_property": ["Drawing of randomly displaced supercells: 4 s on 4 vCPUs (AMD EPYC).", "r²SCAN single point, 40 runs: from 30 s (208 atoms, 2 k-points) to 2.5 min (260 atoms, 4 k-points) on 16 vCPUs, summing to 52 min.", "r²SCAN DFPT permittivity and Born charges with their ground state (52 atoms, 25 k-points, further k-points of its own for the field's response): 4.6 min on 16 vCPUs (AMD EPYC).", "phono3py and FourPhonon, phonon Boltzmann transport with three-phonon scattering and randomly sampled four-phonon processes, after a fit of force constants to given forces (52 atoms, 75 three-phonon q-points): 15 min on 16 vCPUs (AMD EPYC).", "Together these used 19 vCPU-hours."]}}